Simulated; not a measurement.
{"formula": "C2H9Ag2N2S3Sb", "space_group": "Pc", "property": "Mössbauer parameters", "of": {"nucleus": "121Sb"}, "method": {"name": "r²SCAN+rVV10", "program": "dft", "known_error": "In our tests its isomer shifts missed 16 measured ones by 0.5 mm/s on average, and its quadrupole couplings missed 83 measured ones of various elements, three of them Sb's, by 10% in the median."}, "notes": ["The parameters are for atoms at rest. Velocities are for the γ ray of 37.13 keV. The coupling is eQVzz, for the ground level's tabulated quadrupole moment Q of −543 mb (Stone, IAEA, INDC(NDS)-0833, 2021).", "The isomer shift is against InSb, from the density at the nucleus by a straight line that is fitted to the measured shifts of 16 sites. In our tests that line put InSb itself at +0.47 mm/s, and not at zero. How well it ranks similar crystals hasn't been tested.", "Spin–orbit coupling is left out, which can move the gradients at and beside Sb. In our tests it moved some heavy elements' by next to nothing, and Bi's in Bi₂Se₃ by over half.", "The remaining notes are on the crystal's structure and ground state.", "r²SCAN+rVV10 puts Cu's and Ag's filled d levels too high, so such a compound's gap is typically 0.6 to 1.1 eV too narrow, and can close."], "values": {"sites": {"Sb": {"isomer_shift_mm_per_s": -1.96, "quadrupole_coupling_mm_per_s": 11.16, "Vzz_1e21_V_per_m2": -25.5, "asymmetry": 0.15, "Vzz_axis": "at 60° to its shortest bond (to S)"}}}, "structure": {"cell": {"a": 6.103, "b": 11.89, "c": 7.395, "beta": 119.11}, "sites": [["Ag", "2a", 0, 0.1046, 0], ["Ag", "2a", 0.4094, 0.115, 0.91], ["Sb", "2a", 0.5943, 0.1062, 0.4942], ["C", "2a", 0.1471, 0.4829, 0.7966], ["C", "2a", 0.9059, 0.4496, 0.1853], ["N", "2a", 0.1093, 0.3721, 0.7015], ["N", "2a", 0.9395, 0.339, 0.2863], ["H", "2a", 0.0692, 0.2913, 0.2686], ["H", "2a", 0.2054, 0.478, 0.9621], ["H", "2a", 0.275, 0.3296, 0.7595], ["H", "2a", 0.2967, 0.4729, 0.2844], ["H", "2a", 0.7518, 0.4935, 0.191], ["H", "2a", 0.7739, 0.2944, 0.2274], ["H", "2a", 0.8529, 0.4362, 0.023], ["H", "2a", 0.9948, 0.3248, 0.7364], ["H", "2a", 1.0049, 0.3509, 0.4496], ["S", "2a", 0.0155, 0.1004, 0.5368], ["S", "2a", 0.3906, 0.2323, 0.1961], ["S", "2a", 0.6533, 0.2365, 0.7694]], "relaxed_in": "r²SCAN+rVV10", "starting_structure": "a measured one from the Crystallography Open Database"}, "ground_state": {"method": "r²SCAN+rVV10", "program": "dft", "energy_above_hull_meV_per_atom": 50, "magnetic_order": "none"}, "notes_on_the_results": {"notes": ["By Löwdin's projections, Sb's valence shell holds 1.70 s and 2.64 p electrons, of which the p orbital along the axis of Vzz holds 1.09 electrons, and the two across it 0.78 each on average. These counts move charge from anions to cations, so they compare only between sites with like neighbours, and to about 0.03 electron. In our tests such counts followed large changes of a gradient, but not always those of about 10%. In a few test crystals an s electron was worth about −19 mm/s of shift, and a p electron +1."]}, "run_times": {"this_property": ["r²SCAN+rVV10 single point with electric field gradients (38 atoms, 90 k-points): 30 s on 16 vCPUs (AMD EPYC).", "r²SCAN+rVV10 single point (38 atoms, 90 k-points): 54 s on 16 vCPUs (AMD EPYC).", "Together these used 22 vCPU-minutes."]}}